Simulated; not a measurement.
{"material": "amorphous SiO₂/largely crystalline HfO₂ with an oxide layer of 75% U and 25% Te", "family": "dipole layers between amorphous silica and largely crystalline hafnia", "design": {"dopant": "Te", "codopant": "U", "share": 75}, "added_cations_1e14_per_cm2": {"Te": 1.81, "U": 5.44}, "method": "Learned potentials made this structure. NEP89 quenched the two films, and PET-MAD relaxed them, and then, with every mass set to 25 u, melted the middle of the stack at 5000 K, held it at 3200 K for 4.5 ps, cooled it to 1400 K in 9 ps and then to 100 K, and relaxed it. r²SCAN at 500 eV (PAW, Γ point, dipole correction) then relaxed it for up to 12 steps, towards 0.12 eV/Å. Atoms tagged 0 stayed where the potentials put them, and those tagged 2 moved as one body. The undoped stacks' and crystalline oxides' values were calculated beforehand in the DFT code, with the same PAW files. A threshold shift is the vacuum step of a blank, which is the same stack with a layer of HfO₂, less this stack's.", "check_against_measurements": "This method missed its check: for six elements, differences between mean shifts were 0.32 V off, where 0.25 was allowed and predicting no change gives 0.44. That supports a large change's direction, and not its size. The other quantities are unchecked. No measured shift was compared for Te. No measured shift was compared for U.", "limits": "There is no silicon channel, gate metal or fixed charge, and the layer was put at the interface by hand. The potentials have no explicit long-range electrostatics. PET-MAD's energies favour large dipoles more than r²SCAN's do, so it probably exaggerates differences between layers. The slab's free faces can set its gap. The melt's height is fixed by an assumed volume for each oxide, which the added thickness mostly repeats.", "note": "This is one small glass. Its step scatters from glass to glass by 0.6 to 1.2 V, depending on the layer, so only the mean of many is a prediction. A state's shares are as the DFT code divides it among the atoms, and another division would give other shares.", "zero_of_the_shifts": "The blank only adds HfO₂ to HfO₂, which should shift nothing, yet its vacuum step lies 0.26 ± 0.05 V from that of the stack with no layer, for an unknown cause. So the zero of these shifts is unsure by about that much, and those from the blank were mostly more negative than the measured ones.", "threshold_shift_of_all_cells_V": {"mean": -0.305, "standard_error": 0.071, "cells": 121, "mean_from_the_stack_with_no_layer": -0.029}, "r2SCAN": {"vacuum_step_hafnia_less_silica_eV": -0.344, "slab_gap_eV": 1.266, "highest_filled_state_shares": {"O": 0.96, "Si": 0.0, "Hf": 0.04, "U": 0.0, "Te": 0.0}, "lowest_empty_state_shares": {"O": 0.1, "Si": 0.0, "Hf": 0.0, "U": 0.89, "Te": 0.0}, "threshold_shift_V": -1.038, "largest_force_left_eV_per_angstrom": 1.15, "dopants": {"Te": {"effective_coordination_number": 3.26, "oxygen_bond_angstrom": 1.922, "share_of_its_oxygens_on_Si": 0.0, "share_of_its_oxygens_on_Hf": 1.0}, "U": {"effective_coordination_number": 4.14, "oxygen_bond_angstrom": 1.984, "share_of_its_oxygens_on_Si": 0.12, "share_of_its_oxygens_on_Hf": 0.5}}, "Si_O_Si_bridges": 46, "oxygens_on_one_Si": 4, "O_O_bonds": 0}, "structure_from_the_learned_potentials": {"cell_angstrom": [10.5, 10.5, 31.0], "elements": "O O O O O O O O Si O Si O O O Si O Si O O Si O Si O O Si Si Si O O O Si O O O Si O Si O O O Si O O O O O O O O Si Si Si Si O Si O O O O Si O O Si O Si O Si O O O Si Si Hf O O Hf Hf O O O O Hf O O O O O Hf O Hf O O O O Hf O O Hf O Hf O Hf O O O O O O Hf O O O O Hf Hf Hf O Hf O O Hf O O O Hf O Hf O O O Hf Hf O O Hf O Hf O O O Hf O Hf O U O O O O O O Te O Te O U O O O O U O O O O O U U O O O O U O", "tags": "001010101101101100101000000111100101010101101000101000101111001110101011212122221212212111121121211212122211222212112122112122122122112111121211111111111111111111111111111111", "positions_angstrom": [[5.346, 7.885, 5.755], [6.791, 5.822, 6.156], [5.326, 1.135, 11.996], [0.037, 2.566, 6.971], [10.004, 3.845, 14.926], [3.437, 4.273, 8.39], [7.391, 0.79, 15.671], [1.665, 0.792, 6.003], [2.702, 9.374, 11.067], [0.002, 7.271, 17.398], [1.586, 2.216, 6.765], [7.43, 5.092, 10.298], [9.989, 7.786, 10.889], [2.336, 8.826, 7.501], [5.564, 2.268, 10.884], [9.686, 1.166, 9.766], [7.77, 0.373, 6.604], [4.191, 5.452, 6.131], [0.159, 10.367, 16.596], [1.474, 7.513, 7.978], [8.101, 9.814, 10.375], [8.383, 5.905, 6.425], [7.542, 0.557, 8.199], [5.347, 9.317, 7.951], [9.937, 8.491, 6.215], [5.214, 8.133, 9.066], [2.143, 9.734, 6.14], [0.03, 0.027, 19.184], [3.868, 8.77, 10.024], [0.284, 2.485, 11.627], [9.083, 9.032, 11.409], [5.153, 6.782, 8.15], [8.458, 3.424, 8.29], [10.03, 10.251, 11.981], [2.932, 2.97, 9.205], [1.629, 0.098, 10.573], [5.375, 6.476, 6.553], [5.516, 8.939, 12.381], [8.534, 5.994, 8.05], [6.088, 6.373, 12.184], [9.028, 3.075, 6.792], [1.39, 2.291, 16.376], [9.92, 4.518, 9.945], [8.937, 9.77, 6.304], [3.01, 1.756, 14.475], [9.098, 7.178, 5.678], [3.725, 9.862, 5.699], [1.899, 6.135, 7.198], [7.989, 8.243, 12.329], [8.52, 4.809, 9.16], [6.508, 7.879, 11.748], [2.922, 4.879, 6.959], [5.168, 9.394, 6.323], [10.449, 7.977, 7.669], [4.861, 10.341, 12.789], [0.84, 8.941, 5.436], [6.377, 7.901, 10.129], [7.033, 1.856, 10.29], [6.04, 7.092, 16.047], [8.091, 0.783, 9.676], [6.382, 10.398, 5.89], [2.355, 1.893, 8.151], [0.93, 7.026, 11.0], [4.267, 2.289, 9.892], [5.808, 0.586, 15.692], [8.192, 1.866, 6.095], [0.227, 0.924, 11.016], [2.261, 3.598, 6.167], [1.563, 7.034, 9.504], [8.988, 4.465, 5.94], [0.567, 4.013, 10.96], [6.759, 4.905, 11.774], [3.965, 2.369, 25.139], [4.984, 1.885, 16.263], [2.676, 4.122, 25.509], [10.174, 6.104, 19.242], [1.3, 4.12, 24.039], [0.178, 9.371, 23.743], [7.958, 5.864, 23.548], [7.952, 9.366, 23.548], [7.709, 4.698, 13.051], [3.962, 9.369, 25.14], [1.743, 5.778, 19.528], [5.431, 5.87, 23.741], [5.116, 7.619, 25.56], [8.448, 2.931, 19.967], [2.704, 9.369, 23.556], [3.626, 5.006, 18.55], [4.1, 6.944, 21.079], [7.359, 5.745, 20.734], [9.17, 2.255, 17.31], [7.922, 7.618, 25.501], [6.598, 1.297, 21.576], [7.424, 3.793, 16.18], [1.299, 7.622, 24.041], [4.808, 4.611, 16.864], [2.671, 0.619, 25.511], [2.352, 2.399, 21.29], [2.194, 8.978, 20.053], [3.968, 5.869, 25.137], [6.656, 7.377, 21.919], [6.551, 4.12, 24.034], [1.468, 4.143, 21.951], [10.362, 7.622, 25.564], [5.118, 4.119, 25.562], [2.674, 7.622, 25.512], [6.374, 7.515, 19.554], [4.061, 7.057, 18.227], [9.21, 9.369, 25.132], [2.708, 5.873, 23.556], [0.18, 2.371, 23.743], [5.426, 9.371, 23.744], [9.285, 5.737, 20.964], [9.212, 2.37, 25.133], [5.988, 8.232, 17.627], [2.377, 5.929, 21.462], [5.114, 0.62, 25.564], [4.432, 1.189, 18.264], [7.921, 0.622, 25.497], [10.361, 0.62, 25.561], [7.611, 3.606, 18.238], [9.353, 0.1, 21.477], [7.924, 4.122, 25.51], [6.636, 4.174, 21.871], [6.544, 0.621, 24.032], [7.954, 2.378, 23.549], [8.468, 1.795, 21.571], [0.183, 5.872, 23.748], [10.365, 4.118, 25.563], [1.461, 0.648, 21.848], [1.297, 0.62, 24.039], [9.212, 5.868, 25.135], [8.222, 2.083, 13.492], [1.209, 7.548, 21.921], [6.546, 7.621, 24.031], [8.222, 5.509, 18.717], [5.547, 2.955, 20.62], [8.553, 6.219, 15.341], [9.975, 8.113, 19.742], [2.706, 2.367, 23.557], [0.465, 9.416, 21.148], [5.428, 2.371, 23.743], [9.73, 9.028, 17.904], [3.71, 4.146, 20.636], [1.686, 0.289, 14.83], [0.893, 5.511, 11.653], [0.849, 6.748, 14.656], [3.283, 10.109, 12.432], [0.238, 1.184, 14.155], [5.663, 3.735, 11.564], [2.731, 9.446, 15.424], [5.315, 8.365, 20.936], [2.58, 0.307, 17.926], [2.812, 8.695, 18.331], [2.368, 5.113, 16.956], [6.87, 5.553, 14.894], [6.021, 4.565, 19.386], [10.374, 4.686, 17.536], [1.902, 8.11, 11.738], [3.995, 1.576, 20.346], [8.814, 2.29, 15.196], [5.401, 10.073, 16.896], [5.267, 4.718, 14.365], [5.197, 0.036, 14.327], [7.846, 8.892, 17.636], [3.407, 2.926, 18.067], [0.721, 1.534, 18.011], [3.55, 3.599, 15.688], [4.529, 9.414, 18.969], [1.108, 2.53, 19.716], [2.306, 4.344, 14.546], [1.948, 3.595, 10.267], [0.416, 5.592, 15.947], [6.16, 2.12, 18.803]]}, "structure_after_r2SCAN": {"cell_angstrom": [10.5, 10.5, 31.0], "elements": "O O O O O O O O Si O Si O O O Si O Si O O Si O Si O O Si Si Si O O O Si O O O Si O Si O O O Si O O O O O O O O Si Si Si Si O Si O O O O Si O O Si O Si O Si O O O Si Si Hf O O Hf Hf O O O O Hf O O O O O Hf O Hf O O O O Hf O O Hf O Hf O Hf O O O O O O Hf O O O O Hf Hf Hf O Hf O O Hf O O O Hf O Hf O O O Hf Hf O O Hf O Hf O O O Hf O Hf O U O O O O O O Te O Te O U O O O O U O O O O O U U O O O O U O", "tags": "001010101101101100101000000111100101010101101000101000101111001110101011212122221212212111121121211212122211222212112122112122122122112111121211111111111111111111111111111111", "positions_angstrom": [[5.346, 7.885, 5.755], [6.791, 5.822, 6.156], [5.314, 1.066, 12.03], [0.037, 2.566, 6.971], [10.675, 3.039, 15.316], [3.437, 4.273, 8.39], [7.889, 0.185, 15.665], [1.665, 0.792, 6.003], [2.74, 9.355, 11.152], [0.635, 6.49, 17.668], [1.586, 2.216, 6.765], [7.36, 5.042, 10.224], [10.025, 7.794, 10.915], [2.336, 8.826, 7.501], [5.555, 2.214, 10.924], [9.698, 1.165, 9.808], [7.77, 0.373, 6.604], [4.191, 5.452, 6.131], [0.792, 9.638, 16.864], [1.474, 7.513, 7.978], [8.128, 9.766, 10.319], [8.383, 5.905, 6.425], [7.542, 0.557, 8.199], [5.347, 9.317, 7.951], [9.937, 8.491, 6.215], [5.214, 8.133, 9.066], [2.143, 9.734, 6.14], [0.684, -0.804, 19.449], [3.861, 8.79, 10.042], [0.272, 2.485, 11.69], [9.064, 9.009, 11.403], [5.153, 6.782, 8.15], [8.458, 3.424, 8.29], [9.941, 10.267, 12.016], [2.932, 2.97, 9.205], [1.647, 0.092, 10.722], [5.375, 6.476, 6.553], [5.474, 8.838, 12.305], [8.534, 5.994, 8.05], [6.03, 6.293, 12.09], [9.028, 3.075, 6.792], [1.984, 1.514, 16.624], [9.89, 4.526, 9.986], [8.937, 9.77, 6.304], [3.555, 1.258, 14.703], [9.098, 7.178, 5.678], [3.725, 9.862, 5.699], [1.899, 6.135, 7.198], [7.969, 8.196, 12.295], [8.52, 4.809, 9.16], [6.497, 7.788, 11.717], [2.922, 4.879, 6.959], [5.168, 9.394, 6.323], [10.449, 7.977, 7.669], [4.978, 10.249, 12.855], [0.84, 8.941, 5.436], [6.397, 7.888, 10.095], [7.019, 1.787, 10.317], [6.836, 6.213, 16.181], [8.105, 0.757, 9.677], [6.382, 10.398, 5.89], [2.355, 1.893, 8.151], [0.955, 7.018, 11.012], [4.25, 2.296, 9.937], [6.287, -0.115, 15.753], [8.192, 1.866, 6.095], [0.214, 0.915, 11.087], [2.261, 3.598, 6.167], [1.567, 7.043, 9.509], [8.988, 4.465, 5.94], [0.549, 4.003, 10.976], [6.763, 4.874, 11.732], [4.605, 1.499, 25.412], [5.525, 1.081, 16.582], [3.316, 3.252, 25.782], [10.846, 5.308, 19.562], [1.94, 3.25, 24.313], [0.818, 8.501, 24.016], [8.598, 4.994, 23.822], [8.592, 8.496, 23.821], [7.841, 4.726, 12.894], [4.602, 8.499, 25.413], [2.39, 4.875, 19.828], [6.071, 5.0, 24.015], [5.756, 6.749, 25.834], [9.088, 2.117, 20.363], [3.344, 8.499, 23.83], [4.382, 4.246, 18.981], [4.776, 5.834, 21.035], [8.134, 4.846, 21.165], [9.731, 1.426, 17.683], [8.562, 6.748, 25.774], [7.261, 0.41, 21.876], [8.071, 3.079, 16.636], [1.939, 6.752, 24.314], [5.481, 3.869, 17.213], [3.311, -0.251, 25.784], [2.987, 1.534, 21.58], [2.811, 8.027, 20.137], [4.608, 4.999, 25.41], [7.217, 6.487, 22.124], [7.191, 3.25, 24.308], [2.084, 3.266, 22.231], [11.002, 6.752, 25.838], [5.758, 3.249, 25.835], [3.314, 6.752, 25.786], [7.026, 6.754, 19.67], [4.689, 6.338, 18.354], [9.85, 8.499, 25.405], [3.348, 5.003, 23.829], [0.82, 1.501, 24.016], [6.066, 8.501, 24.018], [10.061, 4.93, 21.337], [9.852, 1.5, 25.406], [6.65, 7.436, 17.677], [2.999, 5.032, 21.759], [5.754, -0.25, 25.837], [5.024, 0.472, 18.563], [8.561, -0.248, 25.77], [11.001, -0.25, 25.834], [8.25, 2.782, 18.655], [10.037, -0.785, 21.741], [8.564, 3.252, 25.783], [7.318, 3.283, 22.192], [7.184, -0.249, 24.305], [8.594, 1.508, 23.822], [9.132, 0.892, 21.886], [0.823, 5.002, 24.021], [11.005, 3.248, 25.836], [2.133, -0.245, 22.104], [1.937, -0.25, 24.312], [9.852, 4.998, 25.408], [8.394, 2.424, 14.181], [1.906, 6.701, 22.171], [7.186, 6.751, 24.304], [8.91, 4.658, 19.156], [6.201, 2.074, 20.972], [9.249, 5.26, 15.365], [10.552, 7.299, 20.009], [3.346, 1.497, 23.83], [1.157, 8.563, 21.389], [6.068, 1.501, 24.017], [10.353, 8.23, 18.179], [4.359, 3.225, 21.02], [2.167, -0.216, 14.952], [0.915, 5.497, 11.655], [1.537, 6.092, 15.057], [3.355, 10.011, 12.576], [0.619, 0.56, 14.324], [5.706, 3.658, 11.628], [3.372, 9.1, 15.515], [5.907, 7.361, 21.044], [3.169, -0.383, 18.276], [3.503, 7.958, 18.426], [3.061, 4.359, 17.275], [7.553, 4.584, 15.01], [6.633, 3.727, 19.746], [11.06, 3.913, 17.834], [1.938, 8.07, 11.784], [4.647, 0.716, 20.643], [9.352, 1.662, 15.575], [6.028, 9.104, 16.694], [5.831, 3.864, 14.623], [5.686, -0.193, 14.277], [8.49, 8.155, 17.813], [4.022, 2.227, 18.44], [1.329, 0.74, 18.292], [4.176, 2.988, 16.003], [5.198, 8.732, 18.994], [1.709, 1.654, 20.021], [2.884, 3.753, 14.886], [1.892, 3.562, 10.231], [1.123, 4.841, 16.256], [6.796, 1.293, 19.128]]}, "run_times": ["melt and quench of 2 cells with the learned potential PET-MAD, 64 runs (174 atoms): 2,227 to 6,177 s each on 4 vCPUs (AMD EPYC, Intel Xeon).", "r²SCAN relaxation, 127 runs (174 atoms): 573 to 6,241 s each on 16 vCPUs (AMD EPYC, Intel Xeon).", "HSE06 single point, 4 runs (174 atoms): 844 to 1,177 s each on 16 vCPUs (AMD EPYC)."]}